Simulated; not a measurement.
{"formula": "Ga2SbAs", "space_group": "P-4m2", "property": "point defect", "of": {"defect": "interstitial H"}, "method": {"name": "DD-RSH-CAM supercell at one k-point, with the atoms held where r²SCAN+rVV10 left them after a search in PBEsol, and corrected for its size", "program": "Our DFT code for the hybrid's energies, with VASP 6.6.1 for the search and the defect's orbitals, our DFT code for the band gap and the permittivities, and pydefect 0.10.1 for the correction", "known_error": "Hydrogen's levels were 0.13 eV from measured ones on average in eight semiconductors. Those checks against measurement, and any on this hybrid's levels in the notes, took its energies from VASP, and weren't repeated with our DFT code's, which are used here."}, "notes": ["Only its likeliest places were calculated, so a lower one may have been missed. Only the nearest neighbours are listed, so longer bonds may be left out.", "The remaining notes are on the crystal's structure and ground state.", "The ground state's two gaps alone don't show whether spin–orbit coupling has inverted the bands.", "With spin–orbit coupling a gap in r²SCAN+rVV10 is usually too narrow, unless the bands are inverted, so it needn't be nearer the real one than the gap without."], "caution": "The crystal's structure or ground state is in some doubt; see the notes after the results.", "structure": {"cell": {"a": 4.157, "c": 5.88}, "sites": [["Ga", "2g", 0, 0.5, 0.2672], ["Sb", "1a", 0, 0, 0], ["As", "1c", 0.5, 0.5, 0.5]], "relaxed_in": "r²SCAN+rVV10", "starting_structure": "an ordered model of a disordered alloy, made by putting other elements into a structure from the Materials Project or the Crystallography Open Database and relaxing it with the learned potential PET-OMat"}, "values": {"host_band_gap_eV": 0.69, "stable_charges": [1, -1], "transition_levels": [{"charges": "+1/-1", "above_valence_band_eV": 0.5, "below_conduction_band_eV": 0.19}]}, "ground_state": {"method": "r²SCAN+rVV10", "program": "our DFT code", "energy_above_hull_meV_per_atom": 35, "magnetic_order": "none"}, "notes_on_the_results": {"notes": ["Charges from +1 to −1 were calculated, in a supercell of 48 atoms whose images lie 11.0 Å apart. There, at one mean-value k-point, away from Γ, VASP relaxed twelve defect structures with PBEsol, and then, with r²SCAN+rVV10, the best at each charge that the defect held. A relaxation stops, often at its first step in the second functional, once it is predicted to gain under 4 meV more in the first or 8 meV in the second, and that gain is counted. One that runs out of steps may have up to 50 meV left. The size correction (after Kumagai and Oba) uses a static permittivity of 15.9. Across a direct gap of only 0.32 eV that permittivity may be too large, and so the correction too small.", "VASP then ran DD-RSH-CAM on three of the defect's structures and on the perfect cell, with the atoms held. Those are the states that were stable in r²SCAN or might become so, and the hybrid hasn't tested any other charge. The valence-band top is the perfect cell's highest level, moved by r²SCAN's step from its k-point to the true top, and the gap of 0.7 eV is DD-RSH-CAM's by our DFT code. These values leave out spin–orbit coupling, which narrows the ground state's gap by 0.18 eV. DD-RSH-CAM's share of exact exchange falls from 100% at short range to 7% at long range, which is the inverse of the crystal's electronic permittivity, and is half way between at 0.4 Å. Our DFT code then ran each of VASP's DD-RSH-CAM supercells again, with its own PAW files, starting from VASP's spins, and sought no other spin. The hybrid's energies and forces, the potentials for its size corrections and the perfect cell's levels are all our DFT code's. VASP's runs give only the shapes and heights of the defect's orbitals, which decide whether a state counts, and the atoms' shares of the spin.", "As the Fermi level rises through the gap, the defect's charge goes from +1 to −1. (+1/−1) lies 0.50 eV above the valence-band top and 0.19 eV below the conduction-band bottom. It takes more than one electron at once (negative U), and there the charge 0 lies 0.18 eV higher by a hydrogen-like estimate.", "Counting from the valence-band top, the study from r²SCAN+rVV10's energies, in HSE06's gap of 0.7 eV, has (+1/−1) at 0.47 eV. That puts (+1/−1) 0.20 eV below HSE06's conduction-band bottom.", "At a charge of +1, it has 1 As at 1.52 Å. At a charge of −1, it has 1 Ga at 1.64 Å.", "The remaining notes are on the crystal's structure and ground state.", "In r²SCAN+rVV10, a gap as narrow as this crystal's is often half the real one, or less."]}, "run_times": {"this_property": ["Our DFT code, r²SCAN DFPT permittivity and Born charges with their ground state (4 atoms, 392 k-points, 4,400-point k-mesh for the density and further k-points of its own for the field's response): 1.7 min on 4 vCPUs (AMD EPYC).", "Our DFT code, RPA@r²SCAN dielectric matrix at one q-point with its ground state (4 atoms, 4 k-points, 912 empty bands, 150 eV screening cutoff): 7 s on 16 vCPUs (AMD EPYC).", "Our DFT code, DD-RSH-CAM single point (4 atoms, 245 k-points): 32 s on 16 vCPUs (AMD EPYC).", "Our DFT code, DD-RSH-CAM's screened stand-in single point with band energies (4 atoms, 245 k-points, bands at 3 k-points): 53 s on 16 vCPUs (AMD EPYC).", "Our DFT code, r²SCAN single point, 2 runs (4 atoms): 5 s (96 k-points) and 7 s (392 k-points) on 4 vCPUs (AMD EPYC).", "Our DFT code, r²SCAN single point with band energies, 4 runs (4 atoms): from 7 s (216 k-points, bands at 13 k-points) to 9 s (216 k-points, bands at 138 k-points) on 4 vCPUs (AMD EPYC), summing to 30 s.", "Our DFT code, HSE06 single point with band energies (4 atoms, 245 k-points, bands at 3 k-points): 44 s on 16 vCPUs (AMD EPYC).", "Our DFT code, r²SCAN DFPT Γ-point phonons, permittivity and Born charges with their ground state (4 atoms, 392 k-points, 4,400-point k-mesh for the density and further k-points of its own for the field's response): 47 s on 16 vCPUs (AMD EPYC).", "pydefect, finite-size charge corrections, 16 runs: 2 to 4 s each on 4 vCPUs (AMD EPYC), summing to 37 s.", "Our DFT code, DD-RSH-CAM single point of a supercell, 4 runs (1 k-point): from 8.6 min (48 atoms) to 29 min (49 atoms, spin-polarised) on 4 vCPUs (Intel Xeon), summing to 61 min.", "Its runs, timed or not, include those on the perfect crystal, and the semilocal search for the defect's structures."]}}